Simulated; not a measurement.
{"formula": "BaGaSbS4", "space_group": "P2_1/m", "property": "Bader charges", "method": {"name": "r²SCAN+rVV10, with Bader's analysis of the density", "program": "our DFT code", "known_error": "In our tests on over 100 crystals, our DFT code's and VASP's mean charges of an element differed by 0.01 e in the median, and by about 0.3 e at most, in perchlorates, where our DFT code's match a calculation with all the electrons."}, "notes": ["Sites are numbered by element in the order of the structure's list, and are given only where an element's atoms differ by 0.05 e or more.", "A Bader charge is not an oxidation state: in a salt it's usually smaller, and in an alloy it also counts how the atoms share the space.", "Our own script averages the atoms' charges, and gives any maximum of the density on a bond between two like atoms of a non-metal or metalloid to those atoms.", "The values leave out spin–orbit coupling.", "The remaining notes are on the crystal's structure and ground state.", "The gap in r²SCAN+rVV10 is typically 20 to 30% too narrow, by our tests."], "values": {"mean_charges_e": {"Ba": 1.55, "Ga": 1.3, "Sb": 1.3, "S": -1.04}, "charges_of_unlike_sites_e": {"S1": -1.17, "S2": -0.97, "S3": -1.0}, "mean_basin_volumes_Å3": {"Ba": 27.4, "Ga": 11.7, "Sb": 24.0, "S": 31.2}}, "structure": {"cell": {"a": 7.023, "b": 6.743, "c": 8.337, "beta": 107.85}, "sites": [["Ba", "2e", 0.2403, 0.25, 0.4664], ["Ga", "2e", 0.7606, 0.25, 0.816], ["Sb", "2e", 0.275, 0.25, 0.0073], ["S", "2e", 0.884, 0.25, 0.603], ["S", "2e", 0.9622, 0.25, 0.0889], ["S", "4f", 0.46, 0.0084, 0.222]], "relaxed_in": "r²SCAN+rVV10", "starting_structure": "a calculated one from the Alexandria database"}, "ground_state": {"method": "r²SCAN+rVV10", "program": "our DFT code", "energy_above_hull_meV_per_atom": 82, "magnetic_order": "none"}, "run_times": {"this_property": ["Our DFT code, r²SCAN+rVV10 single point with Bader charges (14 atoms, 96 k-points): 15 s on 16 vCPUs (AMD EPYC)."]}}